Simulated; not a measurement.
{"formula": "VCo6Zn5", "space_group": "Cmmm", "property": "orbital make-up of the electronic states", "method": {"name": "r²SCAN, with Löwdin's projections of the states", "program": "our DFT code", "known_error": "In our tests on 61 crystals, our DFT code and VASP agreed within 0.05 eV on a centre and 1 point on a share nine times in ten, but another choice of orbitals often changes a share by 10 to 60% of itself, and typically moves a centre by 0.1 eV, or by 0.3 for an early metal's d and 0.7 for a metal's p."}, "notes": ["Our DFT code projects the states on free atoms' orbitals, made orthogonal by Löwdin's method, and our own script averages over energy, so counts and shares are approximate.", "A shell's centre is the mean energy of the middle 80% of its filled states, over all its element's atoms, and its marks are the means around their 10% and 90% points. Its count includes its share of the bonds, so a formally empty shell has one too.", "In our tests against measurement (in arXiv:1505.05245 and arXiv:2007.11150), r²SCAN put the d states of Zn and Cd 1.6 to 3.2 eV too high.", "Energies are from the Fermi level, and states are counted down to −12 eV, or −17 for V 3d and Zn 3d. A shell may have gaps between its marks, so its centre is a mean and needn't be a level. Weight in a distant band can pull a mark far out, and the centre too.", "Densities of states are of both spins, and are converged to about 5%, except beside narrow peaks and in dips. Those at the Fermi level are averaged over about 0.1 eV, so beside a steep edge they take in its tail.", "The rest of the states lies in shells that aren't named, such as most elements' outer s, or in no orbital, as between the atoms. Most metals' empty p shells aren't projected on, so their neighbours' counts and shares take in part of that weight.", "The remaining notes are on the crystal's structure and ground state.", "r²SCAN puts the magnetic metals Cr, Fe and Co too low in energy beside many of their compounds, so one that has been made can seem unstable, most of all where that element is among its competing phases.", "r²SCAN can give a metal moments that are too large, or that the real one lacks, and can choose the wrong order."], "values": {"filled_shells": {"V 3d": {"electrons_per_atom": 4.0, "centre_eV": -2.25, "lower_mark_eV": -4.4, "upper_mark_eV": -0.8}, "Co 3d": {"electrons_per_atom": 8.0, "centre_eV": -1.9, "lower_mark_eV": -3.7, "upper_mark_eV": -0.6}, "Zn 3d": {"electrons_per_atom": 10.0, "centre_eV": -7.24, "lower_mark_eV": -7.7, "upper_mark_eV": -6.6}}, "states_at_the_fermi_level_per_eV_per_atom": 0.47, "mean_states_per_eV_per_atom_in_ranges_from_the_fermi_level": {"−1.5 to 0 eV": 1.26, "−0.3 to 0 eV": 0.68, "0 to 0.3 eV": 0.39, "0 to 1.5 eV": 0.66}, "shares_at_the_fermi_level_percent": {"Co 3d": 73, "V 3d": 6, "Zn 3d": 2, "the rest": 19}, "states_at_the_fermi_level_per_eV_per_atom_of_its_element": {"V 3d": 0.33, "Co 3d": 0.69, "Zn 3d": 0.022}}, "structure": {"cell": {"a": 4.061, "b": 12.199, "c": 5.688}, "sites": [["V", "2a", 0, 0, 0], ["Co", "4l", 0, 0.5, 0.2418], ["Co", "8n", 0, 0.1639, 0.248], ["Zn", "2d", 0, 0, 0.5], ["Zn", "4i", 0, 0.333, 0], ["Zn", "4j", 0, 0.3349, 0.5]], "relaxed_in": "r²SCAN", "starting_structure": "a calculated one from the Alexandria database"}, "ground_state": {"method": "r²SCAN", "program": "our DFT code", "energy_above_hull_meV_per_atom": 100, "magnetic_order": "antiferromagnetic"}, "notes_on_the_results": {"notes": ["Within 1.5 eV of the Fermi level the density of states, per eV and atom and averaged over about 0.1 eV, is highest (1.74) at −1.20 eV. Within 1.5 eV of the Fermi level it is lowest (0.32) at +0.30 eV."]}, "run_times": {"this_property": ["Our DFT code, r²SCAN single point with density of states (24 atoms, 162 k-points, 1,152-point k-mesh for the density of states, spin-polarised): 1.9 min on 16 vCPUs (AMD EPYC)."]}}